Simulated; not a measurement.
{"material": "amorphous SiO₂/largely crystalline HfO₂ with an oxide layer of Tl", "family": "dipole layers between amorphous silica and largely crystalline hafnia", "design": {"dopant": "Tl", "codopant": null, "share": 50}, "added_cations_1e14_per_cm2": {"Tl": 7.26}, "method": "Learned potentials made this structure. NEP89 quenched the two films, and PET-MAD relaxed them, and then, with every mass set to 25 u, melted the middle of the stack at 5000 K, held it at 3200 K for 4.5 ps, cooled it to 1400 K in 9 ps and then to 100 K, and relaxed it. r²SCAN at 500 eV (PAW, Γ point, dipole correction) then relaxed it for up to 12 steps, towards 0.12 eV/Å. Atoms tagged 0 stayed where the potentials put them, and those tagged 2 moved as one body. The undoped stacks' and crystalline oxides' values were calculated beforehand in the DFT code, with the same PAW files. A threshold shift is the vacuum step of a blank, which is the same stack with a layer of HfO₂, less this stack's.", "check_against_measurements": "This method missed its check: for six elements, differences between mean shifts were 0.32 V off, where 0.25 was allowed and predicting no change gives 0.44. That supports a large change's direction, and not its size. The other quantities are unchecked. No measured shift was compared for Tl.", "limits": "There is no silicon channel, gate metal or fixed charge, and the layer was put at the interface by hand. The potentials have no explicit long-range electrostatics. PET-MAD's energies favour large dipoles more than r²SCAN's do, so it probably exaggerates differences between layers. The slab's free faces can set its gap. The melt's height is fixed by an assumed volume for each oxide, which the added thickness mostly repeats.", "note": "This is one small glass. Its step scatters from glass to glass by 0.6 to 1.2 V, depending on the layer, so only the mean of many is a prediction. A state's shares are as the DFT code divides it among the atoms, and another division would give other shares.", "zero_of_the_shifts": "The blank only adds HfO₂ to HfO₂, which should shift nothing, yet its vacuum step lies 0.26 ± 0.05 V from that of the stack with no layer, for an unknown cause. So the zero of these shifts is unsure by about that much, and those from the blank were mostly more negative than the measured ones.", "threshold_shift_of_all_cells_V": {"mean": -1.111, "standard_error": 0.082, "cells": 122, "mean_from_the_stack_with_no_layer": -0.859}, "r2SCAN": {"vacuum_step_hafnia_less_silica_eV": 0.888, "slab_gap_eV": 2.774, "highest_filled_state_shares": {"Si": 0.01, "O": 0.63, "Hf": 0.03, "Tl": 0.34}, "lowest_empty_state_shares": {"Si": 0.05, "O": 0.44, "Hf": 0.0, "Tl": 0.51}, "threshold_shift_V": -2.8, "largest_force_left_eV_per_angstrom": 0.102, "dopants": {"Tl": {"effective_coordination_number": 3.15, "oxygen_bond_angstrom": 2.604, "share_of_its_oxygens_on_Si": 0.52, "share_of_its_oxygens_on_Hf": 0.57}}, "Si_O_Si_bridges": 46, "oxygens_on_one_Si": 5, "O_O_bonds": 0}, "structure_from_the_learned_potentials": {"cell_angstrom": [10.5, 10.5, 29.0], "elements": "Si Si O O O O Si Si O Si Si Si O O Si O O O O O Si Si Si O Si Si O O Si Si O Si O O O O O Si Si O O O O O O O O O O O Si O Si O O O Si O O O Si O O O O O O O O Si Si O O O O O O O O Hf Hf O Hf Hf O O Hf O O Hf Hf O O O Hf O O O O O O O Hf O O Hf Hf Hf Hf O O Hf Hf O O O Hf Hf O O O O O O Hf O O Hf Hf O O O O Hf O O Hf O O O Hf O Hf O Tl O Tl Tl O Tl Tl Tl O Tl O Tl", "tags": "010100010111011111010101011000001110111100011011101101011010000110011010122222112222222112211212121211111112222112212221112122121212211111221111111111111111", "positions_angstrom": [[0.085, 1.847, 6.228], [1.107, 8.298, 9.333], [5.733, 1.923, 8.891], [1.12, 2.339, 11.048], [9.48, 2.924, 5.597], [9.494, 8.159, 6.168], [8.336, 3.964, 6.224], [2.622, 9.836, 11.757], [6.788, 7.422, 5.938], [2.755, 2.386, 11.124], [6.901, 1.585, 9.996], [5.414, 0.689, 16.32], [6.843, 3.628, 5.649], [2.983, 6.173, 11.206], [4.196, 7.274, 11.165], [3.068, 3.575, 12.201], [5.434, 6.413, 11.743], [7.298, 7.918, 12.537], [8.656, 5.58, 6.119], [6.72, 0.166, 10.69], [0.212, 9.227, 6.519], [0.036, 3.54, 11.256], [4.4, 2.756, 8.496], [9.289, 3.218, 12.218], [8.275, 7.118, 6.6], [8.687, 7.534, 9.754], [1.682, 9.245, 10.495], [4.267, 8.167, 5.157], [3.259, 9.254, 5.907], [3.869, 7.798, 8.275], [1.657, 8.867, 5.796], [5.261, 3.991, 5.91], [7.184, 2.308, 13.473], [7.983, 6.311, 10.58], [2.385, 5.617, 13.791], [4.216, 2.88, 5.285], [6.714, 0.608, 15.316], [7.07, 0.664, 13.718], [7.048, 6.427, 11.914], [3.45, 3.076, 9.772], [1.594, 2.156, 5.679], [10.28, 0.24, 6.032], [2.362, 7.375, 8.703], [4.67, 7.745, 9.663], [1.768, 9.948, 13.081], [8.092, 7.309, 8.22], [8.406, 1.586, 9.336], [3.23, 0.845, 11.319], [6.904, 2.908, 10.979], [3.715, 9.208, 7.477], [7.662, 3.377, 12.335], [8.38, 8.902, 10.557], [5.203, 6.975, 5.836], [7.348, 4.968, 12.674], [8.313, 3.641, 7.804], [8.389, 10.435, 12.93], [7.352, 9.554, 11.849], [0.012, 2.103, 7.83], [10.352, 7.324, 9.743], [4.516, 6.73, 7.276], [3.172, 1.799, 5.956], [5.078, 5.465, 5.21], [3.427, 1.845, 7.567], [0.833, 4.86, 11.712], [9.963, 3.794, 9.749], [3.462, 0.288, 5.4], [4.916, 3.97, 7.522], [3.785, 8.666, 11.886], [6.072, 10.144, 12.949], [9.313, 2.744, 8.698], [2.361, 5.098, 12.31], [0.502, 9.185, 8.138], [8.385, 0.795, 18.258], [4.402, 4.294, 22.03], [1.926, 2.538, 23.788], [4.735, 6.043, 23.842], [9.985, 2.536, 23.843], [1.926, 6.041, 23.789], [3.168, 0.789, 18.272], [9.608, 6.116, 18.305], [3.292, 9.54, 22.315], [7.175, 9.542, 23.787], [5.88, 7.789, 23.417], [0.628, 4.285, 23.418], [4.402, 0.791, 22.031], [1.875, 7.791, 21.83], [0.628, 7.787, 23.417], [3.047, 9.54, 20.17], [8.309, 7.865, 18.21], [0.631, 0.786, 23.418], [8.543, 9.539, 22.315], [0.525, 2.503, 20.081], [3.015, 7.871, 18.215], [9.655, 0.788, 22.03], [4.292, 2.638, 18.367], [7.125, 7.787, 21.83], [4.098, 6.204, 16.322], [1.926, 9.538, 23.788], [0.292, 4.126, 18.155], [7.176, 6.042, 23.79], [5.792, 0.615, 17.922], [0.342, 0.801, 18.129], [6.886, 4.321, 19.661], [3.007, 4.229, 18.147], [5.776, 9.562, 19.926], [1.652, 7.788, 19.699], [1.671, 4.287, 19.694], [3.291, 6.042, 22.316], [5.878, 0.789, 23.418], [4.734, 9.539, 23.842], [7.173, 2.538, 23.787], [4.316, 9.478, 18.488], [9.611, 9.563, 18.619], [9.986, 6.037, 23.84], [1.875, 4.29, 21.832], [0.526, 9.572, 20.034], [8.542, 2.536, 22.316], [8.542, 6.037, 22.315], [4.732, 2.543, 23.843], [5.776, 2.482, 19.774], [4.585, 2.085, 16.288], [0.537, 6.041, 19.803], [9.652, 4.285, 22.031], [8.28, 2.527, 20.208], [3.292, 2.542, 22.315], [7.125, 0.789, 21.831], [3.053, 2.565, 20.137], [5.877, 4.291, 23.419], [9.614, 2.506, 18.669], [7.122, 4.291, 21.832], [8.283, 6.027, 20.102], [1.875, 0.792, 21.83], [9.653, 7.788, 22.028], [6.909, 7.751, 19.677], [8.307, 9.552, 20.192], [5.77, 6.043, 19.869], [6.95, 0.771, 19.698], [9.735, 5.882, 16.334], [4.404, 7.791, 22.029], [9.985, 9.537, 23.842], [1.724, 0.798, 19.715], [3.03, 6.027, 20.101], [4.297, 6.044, 18.317], [5.543, 7.808, 18.097], [4.533, 4.358, 14.799], [8.288, 4.192, 18.196], [1.599, 4.86, 8.373], [7.661, 4.82, 15.835], [0.294, 7.925, 18.118], [10.395, 8.423, 13.17], [2.109, 0.565, 15.534], [5.894, 7.819, 15.518], [4.472, 9.851, 16.244], [0.773, 4.219, 15.633], [5.529, 4.325, 18.056], [2.218, 7.499, 15.631]]}, "structure_after_r2SCAN": {"cell_angstrom": [10.5, 10.5, 29.0], "elements": "Si Si O O O O Si Si O Si Si Si O O Si O O O O O Si Si Si O Si Si O O Si Si O Si O O O O O Si Si O O O O O O O O O O O Si O Si O O O Si O O O Si O O O O O O O O Si Si O O O O O O O O Hf Hf O Hf Hf O O Hf O O Hf Hf O O O Hf O O O O O O O Hf O O Hf Hf Hf Hf O O Hf Hf O O O Hf Hf O O O O O O Hf O O Hf Hf O O O O Hf O O Hf O O O Hf O Hf O Tl O Tl Tl O Tl Tl Tl O Tl O Tl", "tags": "010100010111011111010101011000001110111100011011101101011010000110011010122222112222222112211212121211111112222112212221112122121212211111221111111111111111", "positions_angstrom": [[0.085, 1.847, 6.228], [1.117, 8.303, 9.338], [5.733, 1.923, 8.891], [1.168, 2.344, 11.048], [9.48, 2.924, 5.597], [9.494, 8.159, 6.168], [8.336, 3.964, 6.224], [2.64, 9.832, 11.754], [6.788, 7.422, 5.938], [2.8, 2.373, 11.131], [6.911, 1.587, 10.002], [6.542, 0.532, 16.337], [6.843, 3.628, 5.649], [3.118, 6.154, 11.189], [4.276, 7.308, 11.165], [3.161, 3.55, 12.2], [5.548, 6.52, 11.752], [7.504, 7.945, 12.498], [8.656, 5.58, 6.119], [6.732, 0.163, 10.688], [0.212, 9.227, 6.519], [0.122, 3.573, 11.23], [4.4, 2.756, 8.496], [9.376, 3.314, 12.198], [8.275, 7.118, 6.6], [8.728, 7.51, 9.729], [1.715, 9.242, 10.482], [4.267, 8.167, 5.157], [3.259, 9.254, 5.907], [3.869, 7.798, 8.275], [1.657, 8.867, 5.796], [5.261, 3.991, 5.91], [7.38, 2.307, 13.437], [8.046, 6.289, 10.563], [2.534, 5.622, 13.777], [4.216, 2.88, 5.285], [7.753, 0.512, 15.232], [7.554, 0.67, 13.626], [7.156, 6.462, 11.918], [3.458, 3.085, 9.764], [1.594, 2.156, 5.679], [10.28, 0.24, 6.032], [2.362, 7.375, 8.703], [4.695, 7.765, 9.642], [1.826, 9.959, 13.086], [8.092, 7.309, 8.22], [8.408, 1.581, 9.319], [3.262, 0.831, 11.291], [6.971, 2.928, 10.97], [3.715, 9.208, 7.477], [7.75, 3.419, 12.312], [8.406, 8.913, 10.432], [5.203, 6.975, 5.836], [7.393, 4.991, 12.676], [8.313, 3.641, 7.804], [8.716, 10.5, 12.63], [7.538, 9.575, 11.785], [0.012, 2.103, 7.83], [10.385, 7.293, 9.708], [4.516, 6.73, 7.276], [3.172, 1.799, 5.956], [5.078, 5.465, 5.21], [3.427, 1.845, 7.567], [0.975, 4.872, 11.649], [9.999, 3.79, 9.733], [3.462, 0.288, 5.4], [4.916, 3.97, 7.522], [3.833, 8.69, 11.874], [6.421, 10.173, 13.045], [9.313, 2.744, 8.698], [2.498, 5.087, 12.3], [0.502, 9.185, 8.138], [9.673, 0.584, 18.206], [5.728, 4.092, 21.991], [3.251, 2.337, 23.748], [6.06, 5.842, 23.802], [11.31, 2.335, 23.803], [3.252, 5.839, 23.749], [4.423, 0.583, 18.257], [10.862, 5.917, 18.252], [4.617, 9.339, 22.276], [8.5, 9.34, 23.747], [7.205, 7.588, 23.377], [1.954, 4.084, 23.378], [5.728, 0.59, 21.992], [3.2, 7.59, 21.79], [1.953, 7.585, 23.377], [4.343, 9.33, 20.136], [9.578, 7.701, 18.175], [1.956, 0.585, 23.378], [9.868, 9.338, 22.275], [1.83, 2.314, 20.0], [4.298, 7.662, 18.172], [10.98, 0.586, 21.99], [5.589, 2.433, 18.403], [8.45, 7.585, 21.79], [5.429, 6.03, 16.266], [3.251, 9.337, 23.748], [1.558, 3.979, 18.093], [8.502, 5.84, 23.75], [7.031, 0.558, 17.903], [1.644, 0.594, 18.058], [8.188, 4.109, 19.65], [4.308, 4.042, 18.115], [7.088, 9.39, 19.862], [2.936, 7.576, 19.666], [2.953, 4.109, 19.645], [4.617, 5.841, 22.276], [7.203, 0.588, 23.378], [6.059, 9.338, 23.802], [8.498, 2.337, 23.747], [5.594, 9.266, 18.474], [10.894, 9.352, 18.579], [11.311, 5.836, 23.8], [3.2, 4.088, 21.792], [1.819, 9.362, 19.978], [9.867, 2.335, 22.276], [9.868, 5.836, 22.275], [6.057, 2.342, 23.804], [7.08, 2.296, 19.803], [5.68, 1.908, 16.283], [1.83, 5.848, 19.77], [10.978, 4.084, 21.992], [9.608, 2.316, 20.164], [4.618, 2.34, 22.275], [8.45, 0.587, 21.791], [4.355, 2.368, 20.102], [7.202, 4.089, 23.379], [10.908, 2.314, 18.604], [8.448, 4.09, 21.792], [9.586, 5.818, 20.024], [3.2, 0.59, 21.791], [10.979, 7.587, 21.988], [8.208, 7.563, 19.654], [9.613, 9.357, 20.156], [7.068, 5.833, 19.834], [8.26, 0.589, 19.669], [10.672, 5.702, 16.295], [5.729, 7.59, 21.989], [11.31, 9.336, 23.802], [3.003, 0.592, 19.695], [4.335, 5.834, 20.057], [5.594, 5.835, 18.302], [6.827, 7.601, 18.094], [5.038, 4.125, 14.908], [9.536, 3.911, 18.144], [1.638, 4.886, 8.432], [8.565, 4.355, 15.925], [1.578, 7.701, 18.049], [10.645, 8.553, 13.902], [3.216, 0.606, 15.79], [7.32, 7.592, 15.628], [5.708, 9.637, 16.314], [1.441, 4.038, 15.378], [6.831, 4.109, 18.024], [3.534, 7.5, 15.64]]}, "run_times": ["melt and quench of 2 cells with the learned potential PET-MAD, 64 runs (156 atoms): 1,839 to 5,260 s each on 4 vCPUs (AMD EPYC, Intel Xeon).", "r²SCAN relaxation, 122 runs (156 atoms): 89 to 1,435 s each on 16 vCPUs (AMD EPYC, Intel Xeon).", "HSE06 single point, 4 runs (156 atoms): 441 to 870 s each on 16 vCPUs (AMD EPYC, Intel Xeon)."]}